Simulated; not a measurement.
{"formula": "HfS2", "space_group": "P6_3/mmc", "property": "self-trapping of a carrier as a small polaron", "of": {"carrier": "electron"}, "method": {"name": "r²SCAN+rVV10 supercell at one k-point, searched from several distortions in PBEsol, with the carrier's self-interaction avoided by taking its energy from an orbital of the distorted, neutral cell and its forces from a run with a twentieth of it", "program": "VASP 6.6.1, with our DFT code for the permittivities", "known_error": "In 34 cases in oxides and halides, of which only three were free holes, it agreed with measurement on whether a carrier traps itself."}, "notes": ["A starting distortion around a single atom was calculated for Hf, and for no other element.", "The values leave out spin–orbit coupling.", "The remaining notes are on the crystal's structure and ground state.", "The gap in r²SCAN+rVV10 is typically 20 to 30% too narrow, by our tests."], "caution": "The crystal's structure or ground state is in some doubt; see the notes after the results.", "values": {"trapping_energy_eV": 0.0}, "structure": {"cell": {"a": 3.63, "c": 12.9}, "sites": [["Hf", "2a", 0, 0, 0], ["S", "4f", "1/3", "2/3", 0.1114]], "relaxed_in": "r²SCAN+rVV10", "starting_structure": "a calculated one from the Alexandria database"}, "ground_state": {"method": "r²SCAN+rVV10", "program": "our DFT code", "energy_above_hull_meV_per_atom": 26, "magnetic_order": "none"}, "notes_on_the_results": {"notes": ["The supercell has 54 atoms, and its images lie 10.9 Å apart. In that cell, at one mean-value k-point, away from Γ, VASP relaxed two starting distortions with PBEsol, in which none bound the electron, and then the likeliest of them with r²SCAN+rVV10. In r²SCAN+rVV10, at that k-point, the undistorted cell's lowest empty orbital is 82% on Hf and 18% on S, counting only what lies within spheres about the atoms, which would miss much of it if it is s-like.", "No self-trapped electron was found. From the likeliest starting structure it spread too far to count as localised in both functionals, even when the forces that it exerts on the atoms were artificially increased. So the trapping energy is given as 0. A large polaron, wider than the cell, isn't ruled out.", "The remaining notes are on the crystal's structure and ground state.", "The crystal lies 26 meV per atom above another structure of this formula, in space group P-3m1."]}, "run_times": {"this_property": ["Our DFT code, r²SCAN single point, 2 runs (6 atoms): 3 s (98 k-points) and 3 s (300 k-points) on 4 vCPUs (AMD EPYC).", "Our DFT code, r²SCAN single point with band energies, 2 runs (6 atoms, 98 k-points): 4 s (bands at 35 k-points) and 5 s (bands at 58 k-points) on 4 vCPUs (AMD EPYC).", "Our DFT code, r²SCAN DFPT Γ-point phonons, permittivity and Born charges with their ground state (6 atoms, 192 k-points, 576-point k-mesh for the density and further k-points of its own for the field's response): 39 s on 16 vCPUs (AMD EPYC)."]}}